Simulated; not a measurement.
{"formula": "TmCr2Si2", "space_group": "I4/mmm", "property": "plasma frequency and Fermi velocity", "method": {"name": "r²SCAN", "program": "Our DFT code and BoltzTraP2 26.3.1", "known_error": "In our tests on 28 metals, its plasma frequencies missed the measured ones by 13% in the median and were mostly too high, most of all in the magnets Fe and FeSn, at 1.7 and 2.6 times the measured."}, "notes": ["BoltzTraP2 interpolated the bands from 264 irreducible k-points. The sums over the Fermi surface are at 300 K, without spin–orbit coupling. The plasma frequency is Drude's, unscreened. All electrons are taken to have one mean free path λ, which isn't calculated. Correlations that make electrons heavier are left out.", "These are the figures of the magnetic order that is given, and can change much with that order.", "The remaining notes are on the crystal's structure and ground state.", "Tm is calculated as trivalent, with its 4f electrons held in the core, so their moment and levels are left out. Its PAW file is pslibrary's, regenerated with an added f projector that was set by agreement with VASP.", "r²SCAN can give a metal moments that are too large, or that the real one lacks, and can choose the wrong order.", "r²SCAN's large moments on Cr made several metals' volumes over 5% too large in our tests."], "values": {"plasma_frequency_eV": 3.11, "rms_fermi_velocity_1e5_m_per_s": 3.68, "resistivity_times_mean_free_path_1e-16_ohm_m2": 20.6, "lowest_plasma_frequency_eV": 2.65, "highest_plasma_frequency_eV": 3.31, "resistivity_times_mean_free_path_along_best_axis_1e-16_ohm_m2": 18.7, "resistivity_times_mean_free_path_along_worst_axis_1e-16_ohm_m2": 25.9}, "structure": {"cell": {"a": 3.933, "c": 10.654}, "sites": [["Tm", "2a", 0, 0, 0], ["Cr", "4d", 0, 0.5, 0.25], ["Si", "4e", 0, 0, 0.3894]], "relaxed_in": "r²SCAN", "starting_structure": "a calculated one from the Materials Project"}, "ground_state": {"method": "r²SCAN", "program": "our DFT code", "energy_above_hull_meV_per_atom": 0, "magnetic_order_without_4f_moments": "antiferromagnetic"}, "notes_on_the_results": {"notes": ["The plasma frequency is 3.31 eV in the ab plane and 2.65 along c, with a root mean square of 3.11. On their own k-mesh, these sums have 0.45 states per eV and atom at the Fermi level.", "The resistivity times λ is 18.7 × 10⁻¹⁶ Ω m² in the ab plane and 25.9 along c, with a harmonic mean of 20.6."]}, "run_times": {"this_property": ["Our DFT code, r²SCAN single point with band energies (5 atoms, 1,125 k-points, bands at 89 k-points, spin-polarised): 25 s on 4 vCPUs (AMD EPYC).", "Our DFT code, r²SCAN single point with band energies, 2 runs (5 atoms, 1,125 k-points, spin-polarised): 16 s (bands at 264 k-points) and 16 s (bands at 320 k-points) on 16 vCPUs (AMD EPYC).", "BoltzTraP2, band interpolation and Boltzmann transport, 2 runs (5 atoms, 4 bands): 4 s (89 irreducible k-points) and 5 s (264 irreducible k-points) on 4 vCPUs (AMD EPYC).", "Together these used 11 vCPU-minutes."]}}